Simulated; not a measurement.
{"material": "amorphous SiO₂/largely crystalline HfO₂ with an oxide layer of 75% Sn and 25% La", "family": "dipole layers between amorphous silica and largely crystalline hafnia", "design": {"dopant": "Sn", "codopant": "La", "share": 25}, "added_cations_1e14_per_cm2": {"La": 1.81, "Sn": 5.44}, "method": "Learned potentials made this structure. NEP89 quenched the two films, and PET-MAD relaxed them, and then, with every mass set to 25 u, melted the middle of the stack at 5000 K, held it at 3200 K for 4.5 ps, cooled it to 1400 K in 9 ps and then to 100 K, and relaxed it. r²SCAN at 500 eV (PAW, Γ point, dipole correction) then relaxed it for up to 12 steps, towards 0.12 eV/Å. Atoms tagged 0 stayed where the potentials put them, and those tagged 2 moved as one body. The undoped stacks' and crystalline oxides' values were calculated beforehand in the DFT code, with the same PAW files. A threshold shift is the vacuum step of a blank, which is the same stack with a layer of HfO₂, less this stack's.", "check_against_measurements": "This method missed its check: for six elements, differences between mean shifts were 0.32 V off, where 0.25 was allowed and predicting no change gives 0.44. That supports a large change's direction, and not its size. The other quantities are unchecked. No measured shift was compared for Sn.", "limits": "There is no silicon channel, gate metal or fixed charge, and the layer was put at the interface by hand. The potentials have no explicit long-range electrostatics. PET-MAD's energies favour large dipoles more than r²SCAN's do, so it probably exaggerates differences between layers. The slab's free faces can set its gap. The melt's height is fixed by an assumed volume for each oxide, which the added thickness mostly repeats.", "note": "This is one small glass. Its step scatters from glass to glass by 0.6 to 1.2 V, depending on the layer, so only the mean of many is a prediction. A state's shares are as the DFT code divides it among the atoms, and another division would give other shares.", "zero_of_the_shifts": "The blank only adds HfO₂ to HfO₂, which should shift nothing, yet its vacuum step lies 0.26 ± 0.05 V from that of the stack with no layer, for an unknown cause. So the zero of these shifts is unsure by about that much, and those from the blank were mostly more negative than the measured ones. This layer's mean shift is negative from the blank and positive from the stack with no layer, so the calculation doesn't show which way it moves a threshold.", "threshold_shift_of_all_cells_V": {"mean": -0.218, "standard_error": 0.074, "cells": 124, "mean_from_the_stack_with_no_layer": 0.048}, "r2SCAN": {"vacuum_step_hafnia_less_silica_eV": -0.572, "slab_gap_eV": 2.926, "highest_filled_state_shares": {"O": 0.95, "Si": 0.0, "Hf": 0.04, "Sn": 0.0, "La": 0.0}, "lowest_empty_state_shares": {"O": 0.6, "Si": 0.03, "Hf": 0.03, "Sn": 0.32, "La": 0.01}, "threshold_shift_V": -0.403, "largest_force_left_eV_per_angstrom": 0.088, "dopants": {"La": {"effective_coordination_number": 5.4, "oxygen_bond_angstrom": 2.421, "share_of_its_oxygens_on_Si": 0.4, "share_of_its_oxygens_on_Hf": 0.5}, "Sn": {"effective_coordination_number": 5.01, "oxygen_bond_angstrom": 2.034, "share_of_its_oxygens_on_Si": 0.32, "share_of_its_oxygens_on_Hf": 0.52}}, "Si_O_Si_bridges": 45, "oxygens_on_one_Si": 7, "O_O_bonds": 0}, "structure_from_the_learned_potentials": {"cell_angstrom": [10.5, 10.5, 29.0], "elements": "O O O O O O Si O Si Si Si O O O O O Si Si Si O O O O O O Si Si Si O O O Si O O O O Si O O O O Si O O O O Si Si O O Si Si O O Si O O O O O Si Si Si Si O O O Si O O O Si O O Hf O O Hf O Hf O O O Hf O Hf O O O O Hf O Hf Hf Hf Hf O O O O O O Hf O O O Hf O Hf O O O O Hf O O Hf Hf O O O Hf O O Hf O Hf O O O Hf Hf O O O Hf Hf O O O O Hf O O Sn Sn O O O O Sn O O Sn O Sn O O O O O La O Sn O O La", "tags": "10111001101101000101001001100010000101111001000010001111001111100101010121112212222122111221211121121122211112112222121221122112211122122111222111111111111111111111111", "positions_angstrom": [[8.02, 2.345, 10.167], [5.072, 6.774, 6.431], [3.986, 3.888, 10.411], [8.16, 6.763, 10.282], [0.563, 8.353, 11.884], [7.881, 7.636, 6.094], [1.552, 8.604, 6.436], [5.85, 5.778, 9.704], [4.277, 5.349, 9.736], [4.148, 9.952, 6.269], [6.864, 9.827, 10.952], [3.721, 6.462, 10.839], [2.979, 3.093, 6.338], [6.56, 8.457, 19.626], [3.766, 5.393, 8.161], [9.77, 1.144, 8.526], [4.413, 2.364, 6.57], [3.985, 8.802, 14.482], [8.202, 1.289, 8.929], [2.716, 9.834, 11.912], [1.189, 4.68, 7.92], [5.832, 3.13, 6.262], [0.414, 0.464, 12.331], [2.469, 7.542, 7.301], [9.342, 5.638, 5.373], [0.8, 6.818, 11.547], [3.979, 0.374, 11.801], [9.357, 4.074, 5.819], [6.7, 7.83, 8.286], [0.802, 9.751, 7.3], [1.035, 6.55, 9.951], [0.252, 5.694, 8.781], [4.373, 0.968, 5.721], [9.897, 6.681, 7.781], [2.63, 5.498, 5.838], [6.216, 8.355, 10.713], [3.447, 0.871, 8.723], [9.077, 2.345, 12.71], [0.788, 9.917, 9.911], [3.948, 1.943, 12.486], [9.988, 5.932, 11.992], [7.42, 2.819, 6.542], [1.883, 1.278, 8.54], [1.857, 3.461, 12.067], [0.444, 3.66, 5.732], [4.423, 2.023, 8.158], [1.805, 4.212, 6.463], [0.62, 0.262, 8.539], [4.913, 8.489, 15.748], [3.784, 10.035, 7.861], [9.432, 7.019, 6.24], [6.34, 7.835, 6.708], [4.088, 7.468, 13.433], [9.72, 4.78, 9.653], [6.692, 7.159, 9.734], [1.894, 6.269, 12.633], [8.34, 2.939, 5.133], [7.462, 1.465, 7.475], [2.422, 8.812, 14.974], [3.765, 0.766, 10.252], [3.438, 3.478, 11.926], [8.888, 5.46, 10.855], [3.541, 6.283, 12.459], [3.541, 6.37, 6.886], [8.438, 3.956, 7.218], [7.432, 10.465, 9.556], [2.795, 9.296, 5.564], [7.852, 2.838, 11.722], [5.598, 9.187, 6.144], [8.083, 9.793, 11.992], [0.24, 7.899, 5.697], [1.137, 9.82, 11.49], [7.998, 3.045, 21.848], [6.644, 10.295, 17.612], [2.763, 6.576, 19.731], [4.901, 2.239, 15.363], [7.997, 10.046, 21.849], [4.159, 1.291, 22.346], [6.508, 2.472, 12.494], [1.494, 6.54, 23.441], [8.041, 1.293, 23.806], [0.026, 6.542, 22.047], [0.025, 3.042, 22.049], [10.5, 1.432, 18.495], [2.788, 4.791, 23.817], [1.494, 3.04, 23.441], [9.103, 4.855, 20.237], [6.712, 4.837, 19.461], [9.13, 9.801, 18.239], [8.041, 4.793, 23.804], [6.748, 3.04, 23.435], [3.881, 8.288, 20.291], [9.411, 4.791, 22.333], [2.624, 3.079, 19.738], [3.171, 2.871, 16.112], [7.805, 10.018, 19.755], [0.348, 1.291, 23.861], [6.365, 6.736, 17.91], [3.612, 7.201, 17.958], [5.602, 1.29, 23.867], [9.221, 1.248, 20.121], [7.496, 0.593, 14.584], [1.494, 10.04, 23.441], [0.347, 4.792, 23.863], [2.748, 6.544, 21.859], [9.841, 9.791, 14.688], [7.738, 3.075, 19.686], [10.317, 5.685, 15.346], [5.26, 1.257, 18.519], [0.024, 10.04, 22.05], [1.237, 10.103, 18.061], [4.016, 1.288, 20.217], [5.272, 10.041, 22.054], [6.748, 6.54, 23.434], [2.789, 1.294, 23.818], [5.601, 8.29, 23.866], [5.988, 4.78, 17.376], [9.411, 1.291, 22.334], [1.499, 1.3, 19.904], [2.746, 3.045, 21.858], [7.999, 6.545, 21.848], [7.625, 6.65, 19.67], [1.204, 3.158, 18.099], [2.789, 8.293, 23.815], [4.16, 8.29, 22.344], [0.303, 8.226, 16.534], [0.033, 8.251, 18.546], [5.601, 4.79, 23.866], [8.04, 8.292, 23.803], [2.059, 1.26, 15.671], [2.664, 10.002, 19.725], [10.485, 4.748, 18.755], [0.347, 8.29, 23.863], [5.272, 3.041, 22.054], [7.435, 5.094, 16.07], [6.748, 10.04, 23.436], [9.412, 8.291, 22.333], [9.891, 0.974, 16.548], [1.35, 4.711, 20.148], [9.111, 8.231, 20.194], [5.273, 6.54, 22.052], [4.159, 4.79, 22.345], [2.746, 10.047, 21.859], [3.856, 4.813, 20.122], [5.256, 8.41, 17.777], [5.729, 1.316, 13.893], [6.682, 1.24, 19.958], [4.12, 10.041, 18.237], [9.134, 6.518, 18.171], [4.037, 4.763, 12.832], [9.143, 0.375, 13.213], [4.178, 4.752, 16.598], [1.194, 6.352, 18.221], [8.323, 10.14, 16.293], [9.208, 3.122, 18.338], [1.031, 10.081, 15.905], [7.792, 8.256, 15.954], [7.944, 4.456, 11.654], [6.446, 2.848, 17.982], [1.432, 8.315, 19.932], [2.03, 4.19, 15.141], [2.251, 6.438, 16.093], [3.715, 2.507, 18.044], [8.756, 6.576, 16.109], [4.405, 10.223, 13.718], [5.626, 0.1, 11.705], [0.373, 4.002, 13.676]]}, "structure_after_r2SCAN": {"cell_angstrom": [10.5, 10.5, 29.0], "elements": "O O O O O O Si O Si Si Si O O O O O Si Si Si O O O O O O Si Si Si O O O Si O O O O Si O O O O Si O O O O Si Si O O Si Si O O Si O O O O O Si Si Si Si O O O Si O O O Si O O Hf O O Hf O Hf O O O Hf O Hf O O O O Hf O Hf Hf Hf Hf O O O O O O Hf O O O Hf O Hf O O O O Hf O O Hf Hf O O O Hf O O Hf O Hf O O O Hf Hf O O O Hf Hf O O O O Hf O O Sn Sn O O O O Sn O O Sn O Sn O O O O O La O Sn O O La", "tags": "10111001101101000101001001100010000101111001000010001111001111100101010121112212222122111221211121121122211112112222121221122112211122122111222111111111111111111111111", "positions_angstrom": [[7.918, 2.364, 10.117], [5.072, 6.774, 6.431], [4.108, 3.811, 10.337], [8.162, 6.778, 10.295], [0.586, 8.342, 11.87], [7.881, 7.636, 6.094], [1.552, 8.604, 6.436], [5.91, 5.726, 9.652], [4.342, 5.282, 9.689], [4.148, 9.952, 6.269], [6.882, 9.785, 10.867], [3.752, 6.396, 10.746], [2.979, 3.093, 6.338], [6.646, 8.269, 19.252], [3.766, 5.393, 8.161], [9.77, 1.144, 8.526], [4.413, 2.364, 6.57], [4.094, 8.717, 14.284], [8.202, 1.289, 8.929], [2.771, 9.742, 11.818], [1.189, 4.68, 7.92], [5.832, 3.13, 6.262], [0.499, 0.46, 12.279], [2.469, 7.542, 7.301], [9.342, 5.638, 5.373], [0.824, 6.811, 11.534], [4.032, 0.309, 11.784], [9.357, 4.074, 5.819], [6.7, 7.83, 8.286], [0.802, 9.751, 7.3], [1.044, 6.548, 9.935], [0.252, 5.694, 8.781], [4.373, 0.968, 5.721], [9.897, 6.681, 7.781], [2.63, 5.498, 5.838], [6.162, 8.336, 10.669], [3.447, 0.871, 8.723], [9.039, 2.224, 12.551], [0.788, 9.882, 9.88], [3.96, 1.895, 12.448], [10.014, 5.927, 11.97], [7.42, 2.819, 6.542], [1.883, 1.278, 8.54], [1.897, 3.424, 11.833], [0.444, 3.66, 5.732], [4.423, 2.023, 8.158], [1.805, 4.212, 6.463], [0.62, 0.262, 8.539], [5.076, 8.489, 15.507], [3.784, 10.035, 7.861], [9.432, 7.019, 6.24], [6.34, 7.835, 6.708], [4.215, 7.372, 13.278], [9.712, 4.781, 9.64], [6.694, 7.139, 9.724], [1.952, 6.251, 12.575], [8.34, 2.939, 5.133], [7.462, 1.465, 7.475], [2.532, 8.69, 14.726], [3.771, 0.739, 10.24], [3.481, 3.405, 11.823], [8.899, 5.473, 10.848], [3.591, 6.203, 12.355], [3.541, 6.37, 6.886], [8.438, 3.956, 7.218], [7.472, 10.427, 9.488], [2.795, 9.296, 5.564], [7.797, 2.841, 11.678], [5.598, 9.187, 6.144], [8.144, 9.647, 11.84], [0.24, 7.899, 5.697], [1.194, 9.786, 11.443], [8.096, 2.851, 21.463], [6.758, 10.133, 17.295], [2.836, 6.398, 19.35], [4.909, 1.967, 15.384], [8.096, 9.852, 21.463], [4.258, 1.097, 21.96], [6.472, 2.58, 12.519], [1.592, 6.346, 23.055], [8.14, 1.099, 23.42], [0.124, 6.348, 21.661], [0.123, 2.848, 21.663], [10.598, 1.249, 18.114], [2.887, 4.597, 23.431], [1.593, 2.846, 23.056], [9.195, 4.662, 19.84], [6.775, 4.634, 19.15], [9.206, 9.551, 17.855], [8.14, 4.598, 23.418], [6.847, 2.846, 23.05], [3.992, 8.089, 19.876], [9.51, 4.597, 21.947], [2.719, 2.905, 19.389], [3.07, 2.717, 15.926], [7.893, 9.84, 19.381], [0.446, 1.096, 23.476], [6.394, 6.514, 17.588], [3.646, 7.038, 17.562], [5.7, 1.096, 23.481], [9.313, 1.031, 19.716], [7.535, 0.464, 14.373], [1.593, 9.846, 23.056], [0.446, 4.598, 23.477], [2.846, 6.35, 21.474], [9.866, 9.551, 14.403], [7.837, 2.885, 19.31], [10.248, 5.429, 15.13], [5.367, 1.089, 18.13], [0.122, 9.846, 21.664], [1.31, 9.923, 17.723], [4.102, 1.083, 19.844], [5.371, 9.846, 21.668], [6.846, 6.345, 23.049], [2.887, 1.1, 23.432], [5.699, 8.095, 23.481], [5.912, 4.564, 17.102], [9.51, 1.097, 21.948], [1.579, 1.149, 19.522], [2.845, 2.851, 21.472], [8.097, 6.35, 21.462], [7.7, 6.436, 19.325], [1.358, 2.976, 17.62], [2.888, 8.099, 23.429], [4.259, 8.096, 21.958], [0.44, 8.03, 16.192], [0.119, 8.033, 18.195], [5.7, 4.596, 23.48], [8.139, 8.098, 23.417], [2.077, 1.078, 15.36], [2.745, 9.84, 19.354], [10.567, 4.552, 18.347], [0.445, 8.095, 23.478], [5.371, 2.846, 21.668], [7.292, 4.843, 15.709], [6.847, 9.845, 23.05], [9.51, 8.096, 21.947], [9.943, 0.773, 16.2], [1.414, 4.487, 19.746], [9.198, 8.023, 19.818], [5.371, 6.346, 21.666], [4.258, 4.596, 21.959], [2.845, 9.852, 21.473], [3.949, 4.647, 19.723], [5.3, 8.215, 17.521], [5.773, 1.277, 13.819], [6.766, 1.055, 19.589], [4.193, 9.881, 17.879], [9.167, 6.302, 17.796], [4.06, 4.688, 12.74], [9.176, 0.26, 13.036], [4.113, 4.596, 16.291], [1.252, 6.176, 17.881], [8.372, 9.894, 15.982], [9.328, 2.924, 17.96], [1.075, 9.892, 15.587], [7.837, 8.028, 15.579], [7.984, 4.449, 11.654], [6.572, 2.68, 17.637], [1.521, 8.139, 19.576], [2.014, 4.013, 14.837], [2.242, 6.293, 15.719], [3.865, 2.412, 17.774], [8.628, 6.283, 15.798], [4.472, 10.154, 13.508], [5.72, 0.168, 11.59], [0.343, 3.808, 13.451]]}, "run_times": ["melt and quench of 2 cells with the learned potential PET-MAD, 64 runs (167 atoms): 2,199 to 6,487 s each on 4 vCPUs (AMD EPYC, Intel Xeon).", "r²SCAN relaxation, 127 runs (167 atoms): 126 to 1,233 s each on 16 vCPUs (AMD EPYC, Intel Xeon).", "HSE06 single point, 4 runs (167 atoms): 661 to 1,401 s each on 16 vCPUs (AMD EPYC, Intel Xeon)."]}